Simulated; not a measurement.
{"material": "amorphous SiO₂/largely crystalline HfO₂ with an oxide layer of 75% Li and 25% Ta", "family": "dipole layers between amorphous silica and largely crystalline hafnia", "design": {"dopant": "Ta", "codopant": "Li", "share": 75}, "added_cations_1e14_per_cm2": {"Li": 5.44, "Ta": 1.81}, "method": "Learned potentials made this structure. NEP89 quenched the two films, and PET-MAD relaxed them, and then, with every mass set to 25 u, melted the middle of the stack at 5000 K, held it at 3200 K for 4.5 ps, cooled it to 1400 K in 9 ps and then to 100 K, and relaxed it. r²SCAN at 500 eV (PAW, Γ point, dipole correction) then relaxed it for up to 12 steps, towards 0.12 eV/Å. Atoms tagged 0 stayed where the potentials put them, and those tagged 2 moved as one body. The undoped stacks' and crystalline oxides' values were calculated beforehand in the DFT code, with the same PAW files. A threshold shift is the vacuum step of a blank, which is the same stack with a layer of HfO₂, less this stack's.", "check_against_measurements": "This method missed its check: for six elements, differences between mean shifts were 0.32 V off, where 0.25 was allowed and predicting no change gives 0.44. That supports a large change's direction, and not its size. The other quantities are unchecked. No measured shift was compared for Li.", "limits": "There is no silicon channel, gate metal or fixed charge, and the layer was put at the interface by hand. The potentials have no explicit long-range electrostatics. PET-MAD's energies favour large dipoles more than r²SCAN's do, so it probably exaggerates differences between layers. The slab's free faces can set its gap. The melt's height is fixed by an assumed volume for each oxide, which the added thickness mostly repeats.", "note": "This is one small glass. Its step scatters from glass to glass by 0.6 to 1.2 V, depending on the layer, so only the mean of many is a prediction. A state's shares are as the DFT code divides it among the atoms, and another division would give other shares.", "zero_of_the_shifts": "The blank only adds HfO₂ to HfO₂, which should shift nothing, yet its vacuum step lies 0.26 ± 0.05 V from that of the stack with no layer, for an unknown cause. So the zero of these shifts is unsure by about that much, and those from the blank were mostly more negative than the measured ones.", "threshold_shift_of_all_cells_V": {"mean": -0.899, "standard_error": 0.077, "cells": 127, "mean_from_the_stack_with_no_layer": -0.644}, "r2SCAN": {"vacuum_step_hafnia_less_silica_eV": 0.441, "slab_gap_eV": 3.721, "highest_filled_state_shares": {"Si": 0.0, "O": 0.96, "Hf": 0.04, "Ta": 0.0, "Li": 0.0}, "lowest_empty_state_shares": {"Si": 0.14, "O": 0.5, "Hf": 0.05, "Ta": 0.29, "Li": 0.02}, "threshold_shift_V": -1.949, "largest_force_left_eV_per_angstrom": 0.105, "dopants": {"Li": {"effective_coordination_number": 3.21, "oxygen_bond_angstrom": 1.955, "share_of_its_oxygens_on_Si": 0.55, "share_of_its_oxygens_on_Hf": 0.6}, "Ta": {"effective_coordination_number": 5.22, "oxygen_bond_angstrom": 1.957, "share_of_its_oxygens_on_Si": 0.36, "share_of_its_oxygens_on_Hf": 0.64}}, "Si_O_Si_bridges": 41, "oxygens_on_one_Si": 14, "O_O_bonds": 0}, "structure_from_the_learned_potentials": {"cell_angstrom": [10.5, 10.5, 28.0], "elements": "Si O O O O O O Si O Si O O Si O Si Si O O O O O O O Si O Si Si Si O Si O O Si O Si O O O Si Si O O O O O O Si Si O O O O O O Si Si O O O O O Si Si O O O O Si O Si O Si O Hf Hf O Hf Hf Hf O O Hf Hf O O Hf Hf O Hf O O O O O O O Hf O Hf Hf O O O Hf O O O O O O Hf O O Hf O O O Hf O O O Hf O O O Hf O Hf O O O O O O O Hf Hf O Hf Hf O O O O O O O Ta Li O Li Li O O Li Li Ta Li O O", "tags": "0001010101010001011001101010100111000001011010011110001100101100101111101222212122212212112121222111122122112211111112222221122111212121122121111111111111111111", "positions_angstrom": [[4.192, 7.309, 6.195], [10.113, 2.678, 6.871], [5.676, 0.878, 5.073], [3.713, 5.55, 12.407], [7.445, 2.252, 6.579], [6.589, 9.084, 12.395], [2.158, 2.069, 6.35], [5.255, 9.07, 11.473], [2.629, 6.923, 5.968], [1.147, 0.913, 12.161], [1.363, 6.406, 8.296], [2.057, 6.863, 10.757], [7.486, 5.762, 8.53], [6.693, 7.176, 8.416], [5.198, 10.013, 5.892], [8.03, 0.36, 9.641], [8.448, 8.192, 6.329], [7.723, 5.115, 9.973], [8.358, 10.103, 14.254], [10.499, 6.681, 5.928], [5.989, 3.708, 5.205], [4.023, 2.43, 10.3], [10.38, 8.056, 10.016], [3.377, 1.341, 7.145], [2.449, 0.729, 13.095], [1.363, 6.176, 6.668], [5.784, 2.48, 13.863], [5.959, 2.256, 5.956], [0.913, 9.856, 11.615], [1.162, 3.162, 7.031], [6.44, 9.789, 6.914], [8.908, 5.685, 12.317], [0.768, 6.675, 9.788], [9.003, 10.452, 10.856], [8.837, 1.728, 7.176], [5.156, 6.067, 5.836], [8.263, 9.516, 8.732], [6.666, 4.734, 7.576], [5.213, 7.354, 9.033], [7.937, 8.847, 13.321], [4.788, 8.552, 5.289], [4.62, 1.592, 14.642], [4.55, 6.265, 10.01], [4.737, 2.256, 7.056], [6.567, 1.056, 10.054], [1.644, 3.34, 8.587], [6.424, 5.077, 5.982], [5.181, 1.455, 10.963], [7.361, 2.374, 14.323], [1.436, 2.041, 15.272], [8.937, 3.264, 11.176], [8.926, 6.031, 7.846], [8.643, 1.626, 8.784], [3.774, 10.405, 6.562], [1.126, 3.701, 15.17], [9.066, 4.821, 10.981], [4.245, 7.67, 7.793], [7.83, 5.786, 5.481], [5.534, 8.674, 9.941], [1.404, 4.589, 6.345], [1.202, 9.912, 15.263], [10.01, 9.161, 11.155], [8.938, 6.659, 6.336], [8.978, 0.225, 6.564], [5.821, 2.152, 12.253], [2.813, 1.052, 8.643], [10.388, 5.391, 10.211], [2.459, 2.269, 9.651], [1.471, 1.882, 10.875], [3.563, 6.614, 11.288], [4.556, 0.034, 11.414], [8.029, 9.513, 7.121], [9.219, 8.449, 12.371], [9.501, 1.547, 22.5], [4.253, 9.38, 21.399], [0.754, 7.941, 22.924], [6.002, 1.545, 22.5], [5.858, 3.259, 18.761], [9.501, 6.796, 22.499], [4.435, 9.384, 19.28], [2.503, 8.264, 21.107], [7.751, 9.383, 21.402], [2.503, 6.793, 22.496], [4.242, 4.318, 19.151], [0.749, 5.5, 22.866], [0.752, 4.13, 21.397], [0.244, 2.904, 17.944], [7.747, 5.503, 22.872], [3.075, 0.477, 18.804], [0.874, 9.671, 19.129], [7.753, 2.695, 22.926], [1.877, 1.902, 18.284], [6.002, 3.016, 21.111], [1.339, 4.259, 16.698], [7.753, 7.944, 22.927], [4.252, 7.941, 22.925], [7.751, 4.133, 21.4], [2.388, 7.325, 16.799], [10.06, 0.501, 15.004], [0.557, 8.146, 16.583], [6.053, 8.696, 16.919], [2.502, 3.013, 21.105], [4.25, 2.692, 22.925], [9.199, 6.004, 14.204], [7.747, 0.254, 22.875], [9.49, 0.294, 20.915], [9.54, 9.683, 16.743], [4.504, 6.873, 18.017], [0.755, 2.692, 22.924], [2.498, 0.289, 20.914], [3.07, 5.416, 17.835], [7.703, 5.177, 15.237], [10.226, 7.058, 17.972], [6.063, 7.888, 18.796], [6.625, 3.077, 16.927], [3.324, 10.365, 16.836], [10.371, 1.273, 13.083], [0.753, 9.38, 21.398], [9.501, 8.268, 21.111], [5.997, 0.292, 20.915], [0.749, 0.25, 22.868], [4.252, 4.13, 21.398], [2.499, 5.539, 20.913], [7.616, 9.432, 19.245], [4.71, 6.938, 14.998], [6.002, 6.793, 22.499], [5.996, 5.542, 20.913], [4.156, 8.308, 16.298], [9.402, 1.58, 18.577], [7.63, 4.054, 19.362], [4.253, 0.25, 22.87], [4.8, 1.571, 18.772], [6.003, 8.266, 21.111], [9.442, 2.018, 16.086], [9.49, 5.543, 20.914], [3.95, 5.186, 14.383], [9.492, 10.204, 18.768], [9.502, 3.017, 21.111], [2.502, 1.544, 22.498], [9.158, 5.603, 18.807], [4.252, 5.499, 22.869], [9.163, 4.271, 17.288], [5.428, 4.018, 14.014], [0.487, 4.338, 19.263], [2.14, 4.381, 14.159], [7.762, 7.607, 14.338], [0.032, 7.192, 14.994], [2.992, 0.579, 15.011], [5.977, 0.155, 19.1], [3.953, 4.668, 16.384], [2.773, 9.257, 12.826], [8.781, 2.293, 12.697], [3.717, 9.413, 14.542], [4.045, 8.078, 11.932], [7.652, 3.018, 9.884], [7.751, 9.113, 16.029], [8.11, 3.437, 15.887], [6.523, 6.67, 15.418], [7.499, 6.637, 18.522], [10.077, 4.127, 14.671]]}, "structure_after_r2SCAN": {"cell_angstrom": [10.5, 10.5, 28.0], "elements": "Si O O O O O O Si O Si O O Si O Si Si O O O O O O O Si O Si Si Si O Si O O Si O Si O O O Si Si O O O O O O Si Si O O O O O O Si Si O O O O O Si Si O O O O Si O Si O Si O Hf Hf O Hf Hf Hf O O Hf Hf O O Hf Hf O Hf O O O O O O O Hf O Hf Hf O O O Hf O O O O O O Hf O O Hf O O O Hf O O O Hf O O O Hf O Hf O O O O O O O Hf Hf O Hf Hf O O O O O O O Ta Li O Li Li O O Li Li Ta Li O O", "tags": "0001010101010001011001101010100111000001011010011110001100101100101111101222212122212212112121222111122122112211111112222221122111212121122121111111111111111111", "positions_angstrom": [[4.192, 7.309, 6.195], [10.113, 2.678, 6.871], [5.676, 0.878, 5.073], [3.741, 5.564, 12.424], [7.445, 2.252, 6.579], [6.573, 9.138, 12.332], [2.158, 2.069, 6.35], [5.231, 9.095, 11.437], [2.629, 6.923, 5.968], [1.092, 0.941, 12.171], [1.363, 6.406, 8.296], [2.069, 6.828, 10.754], [7.486, 5.762, 8.53], [6.693, 7.176, 8.416], [5.198, 10.013, 5.892], [8.023, 0.366, 9.648], [8.448, 8.192, 6.329], [7.722, 5.116, 9.968], [8.275, 10.17, 14.225], [10.499, 6.681, 5.928], [5.989, 3.708, 5.205], [4.004, 2.45, 10.289], [10.389, 8.052, 10.034], [3.377, 1.341, 7.145], [2.397, 0.78, 13.091], [1.363, 6.176, 6.668], [5.695, 2.481, 13.901], [5.959, 2.256, 5.956], [0.899, 9.879, 11.609], [1.162, 3.162, 7.031], [6.44, 9.789, 6.914], [8.872, 5.766, 12.301], [0.773, 6.671, 9.801], [9.011, 10.453, 10.836], [8.837, 1.728, 7.176], [5.156, 6.067, 5.836], [8.263, 9.516, 8.732], [6.666, 4.734, 7.576], [5.213, 7.354, 9.033], [7.89, 8.901, 13.306], [4.788, 8.552, 5.289], [4.557, 1.571, 14.674], [4.569, 6.265, 10.015], [4.737, 2.256, 7.056], [6.571, 1.082, 10.083], [1.644, 3.34, 8.587], [6.424, 5.077, 5.982], [5.152, 1.476, 10.977], [7.272, 2.396, 14.355], [1.362, 2.147, 15.206], [8.929, 3.302, 11.221], [8.926, 6.031, 7.846], [8.643, 1.626, 8.784], [3.774, 10.405, 6.562], [1.009, 3.795, 15.151], [9.056, 4.858, 11.004], [4.245, 7.67, 7.793], [7.83, 5.786, 5.481], [5.513, 8.701, 9.902], [1.404, 4.589, 6.345], [1.066, 10.024, 15.303], [10.003, 9.167, 11.167], [8.938, 6.659, 6.336], [8.978, 0.225, 6.564], [5.749, 2.164, 12.284], [2.813, 1.052, 8.643], [10.38, 5.394, 10.211], [2.445, 2.266, 9.657], [1.439, 1.881, 10.859], [3.578, 6.611, 11.296], [4.516, 0.048, 11.375], [8.029, 9.513, 7.121], [9.193, 8.488, 12.386], [9.275, 1.712, 22.505], [4.027, 9.546, 21.404], [0.528, 8.107, 22.929], [5.776, 1.711, 22.506], [5.633, 3.406, 18.776], [9.275, 6.962, 22.504], [4.215, 9.524, 19.278], [2.277, 8.429, 21.112], [7.525, 9.549, 21.408], [2.276, 6.959, 22.501], [4.019, 4.462, 19.168], [0.522, 5.666, 22.871], [0.526, 4.295, 21.403], [0.038, 3.04, 17.952], [7.521, 5.668, 22.878], [2.854, 0.597, 18.818], [0.648, 9.8, 19.124], [7.527, 2.861, 22.931], [1.629, 1.957, 18.207], [5.776, 3.181, 21.116], [1.168, 4.343, 16.688], [7.527, 8.11, 22.932], [4.025, 8.107, 22.93], [7.524, 4.298, 21.406], [2.208, 7.431, 16.829], [9.936, 0.6, 15.036], [0.378, 8.266, 16.649], [5.869, 8.808, 16.933], [2.276, 3.179, 21.111], [4.024, 2.858, 22.93], [9.086, 6.061, 14.217], [7.521, 0.419, 22.88], [9.264, 0.46, 20.92], [9.368, 9.827, 16.752], [4.325, 6.986, 18.036], [0.528, 2.857, 22.929], [2.271, 0.455, 20.919], [2.874, 5.546, 17.84], [7.551, 5.232, 15.188], [10.042, 7.169, 18.002], [5.866, 8.03, 18.832], [6.47, 3.151, 16.958], [3.177, 10.447, 16.852], [10.302, 1.295, 13.071], [0.526, 9.545, 21.403], [9.274, 8.433, 21.116], [5.771, 0.458, 20.92], [0.522, 0.416, 22.873], [4.026, 4.296, 21.403], [2.272, 5.704, 20.918], [7.389, 9.601, 19.245], [4.576, 7.006, 15.022], [5.776, 6.959, 22.505], [5.77, 5.708, 20.918], [3.996, 8.382, 16.319], [9.163, 1.741, 18.577], [7.406, 4.214, 19.352], [4.026, 0.416, 22.876], [4.552, 1.727, 18.799], [5.777, 8.432, 21.116], [9.356, 2.159, 16.092], [9.263, 5.708, 20.919], [3.859, 5.238, 14.431], [9.265, 10.372, 18.789], [9.275, 3.183, 21.116], [2.276, 1.71, 22.503], [8.949, 5.732, 18.832], [4.025, 5.665, 22.874], [8.978, 4.422, 17.281], [5.295, 4.004, 14.081], [0.292, 4.478, 19.265], [2.019, 4.546, 14.178], [7.644, 7.661, 14.299], [-0.154, 7.277, 15.08], [2.866, 0.644, 15.046], [5.737, 0.307, 19.109], [3.807, 4.755, 16.431], [2.767, 9.334, 12.816], [8.772, 2.434, 12.805], [3.55, 9.46, 14.555], [4.035, 8.096, 11.907], [7.637, 3.019, 9.966], [7.554, 9.278, 16.054], [7.945, 3.524, 15.922], [6.402, 6.768, 15.397], [7.329, 6.815, 18.545], [9.967, 4.2, 14.622]]}, "run_times": ["melt and quench of 2 cells with the learned potential PET-MAD, 64 runs (160 atoms): 2,686 to 5,239 s each on 4 vCPUs (AMD EPYC, Intel Xeon).", "r²SCAN relaxation, 127 runs (160 atoms): 99 to 911 s each on 16 vCPUs (AMD EPYC, Intel Xeon).", "HSE06 single point, 3 runs (160 atoms): 622 to 738 s each on 16 vCPUs (Intel Xeon)."]}